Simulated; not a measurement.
{"film": "amorphous In–Ga–Zn oxide (In:Ga:Zn = 1:1:4)", "defect": "one added Cl", "series": "Added Cl atoms in amorphous In–Ga–Zn oxide (In:Ga:Zn = 1:1:4), from site to site", "method": "Plane-wave PAW DFT in our DFT code, at the one k-point (¼, ¼, ¼) and at the film's own fixed lattice. r²SCAN found the structures, with the middle of a smooth cutoff at 330 eV in the searches and then at 540 eV. HSE06, DD-PBE0 and HISS are single points at those structures, at 510 eV. DD-PBE0 has 1/ε∞ = 0.272 of exact exchange, by the film's calculated ε∞, and HISS is a double range-separated hybrid. An even number of electrons was relaxed without spin, and then tested for a lower magnetic state in r²SCAN, but not in the hybrids. \"HSE06, relaxed\" is no single point, but has each structure converged again in HSE06. At each charge DFT relaxed starting structures about the site. Where a first round of those gave a form of the wanted sort, with an even number of electrons, a learned potential proposed more. The lowest form of that sort was taken, which needn't be the lowest in the cell. Where hops were searched, it then settled, step by step, into any lower minimum that it reaches with its charge kept, either over less than 0.2 eV or, if that minimum is no hop away, by a way no higher than its lowest hop. The film wasn't annealed about it. Only the ion Cl⁻ was searched, between the film's atoms or in the place of an O that it pushes out. The first starts lay within about 3.5 Å of the chosen O, and were followed wherever they relaxed to. A formation energy has the Fermi level at the same method's conduction edge, counts Cl from ½Cl₂ at rest, and has Kumagai and Oba's correction for a charge's images. The edges are from a 2×2×2 mesh through Γ. Electrons that spread over more than a quarter of the atoms are the band's, and give no value. Atoms' charges and spins, lengths and harmonic wavenumbers are r²SCAN's, the last with all but the defect's own atoms held. A free energy adds the ideal gases, those atoms' modes and an O₂'s spin states, less the chosen O's three modes for each O of the film that those atoms include or replace, and no other change in the film's vibrations or edges. To see whether the glass itself had relaxed, each of r²SCAN's forms was undone and relaxed, which can miss a gain. A form one hop away wasn't, and may include one. It's the end of a hop that was recorded, and others may end lower. In, Ga and Zn count as bonded to O, F or N within 2.65, 2.35 and 2.5 Å, and to Cl within 0.35 more. Two anions are bonded within 2.1 Å, or 2.3 with Cl. A metal's count of O leaves out an added O₂. Its bond to O is broken or made if it passes that length by 0.15 Å on both sides. Coordinates are in Å from the middle of the defect's anions, or from the O that has most of a lone hole, as are a form's distances to the chosen site and to other forms. The film's change leaves out any atom that is added or taken out, with its bonds.", "film's_making": "The film is modelled by 6 cubic, periodic and stoichiometric cells of 156 atoms, with no surface and no hydrogen of their own. A learned potential cooled each from a melt, at 10 K/ps from 1,900 to 700 K, at no pressure. 2 more of this film's cells were dropped for beginning to crystallise. r²SCAN relaxed the cells to zero pressure, though a cube keeps a shear stress of about 1 GPa, and aged them: it put a vacancy (neutral, and +2) or a proton at each O, or a hydride beside each metal atom, relaxed, undid that and relaxed again, and kept any form that was over 0.04 eV lower with no O–O or metal–metal bond. A wider search can still find lower ones. A sputtered or ALD film isn't made so, and its structure may differ.", "known_errors": "At 30 sites of ten such defects in three compositions, r²SCAN's search was repeated with up to twice the starts and other random shakes. Of their 55 forms, 51 kept their energy within 0.05 eV. The other four differed by 0.3 to 0.5 eV (20 to 35% of r²SCAN's mean gap), two each way, so a search can miss a lower form. In cells four times as large, relaxed again in r²SCAN at the lower cutoff and with no new search, 55 formation energies moved by 0.13 eV, and 39 levels by 0.12 (root mean squares; both about 9% of that gap). Those of charged added O, of two holes and of two trapped electrons moved by up to 0.5. At the same structures, 16 r²SCAN levels differed in VASP by 0.04 eV, and 47 formation energies by 0.08 (root mean squares; 3 and 6% of that gap).", "lab_check": "No energy or level of this defect in an amorphous film was compared with a measurement, so those and their trends with composition are unchecked. In crystals, the enthalpies of making ZnCl₂, GaCl₃ and InCl₃ from their metals' oxides and Cl₂, with O₂ given off, were compared with measured ones, at 298 K and with r²SCAN's harmonic modes. HSE06's were 0.06 eV off for each Cl (a root mean square; 25% of these small enthalpies), within our bar of 0.2 eV, r²SCAN's 28%, DD-PBE0's 24% and HISS's 9%. HSE06's changes between metals were off by 12% of the measured changes, within our bar of 50%. None has dispersion, which would lower these open crystals, so errors may cancel there. HSE06's gap of amorphous InGaZnO₄ is 21% under measured ones, and DD-PBE0's and HISS's are 8 to 9% over.", "cell": {"atoms": "In12 Ga12 Zn48 O84", "side_Å": 12.52, "film's_density_g/cm³": 5.7}, "site": "cell 4, site 130, an O that was chosen at random, apart from its cell's others, though its defect then led to a lower form of the cell", "cell's_gap_eV": {"r²SCAN": 1.27, "HSE06": 2.43, "DD-PBE0": 3.34, "HISS": 3.32, "HSE06, relaxed": 2.5}, "calculated_static_permittivity_in_the_correction": 12.2, "charges": [{"charge": "−1", "starting_structures": "45", "it_is": "a chloride ion", "its_anions": [{"atom": "Cl", "its_metals_(and_how_many_O_each_has)": "Zn at 2.43 Å (4 O), In at 2.57 Å (5 O), Zn at 2.77 Å (4 O)", "Bader_charge_e": -0.68}], "from_the_chosen_site_Å": 6.18, "film's_change": {"furthest_move": "Zn by 1.35 Å", "move_over_0.5_Å": "2 Zn and 1 O", "bonds_broken": "2 Zn–O", "bonds_made": "4 Zn–O"}, "atoms_within_3.5_Å_xyz": "Cl 0.00 0.00 0.00; Zn -1.63 1.79 0.27; In -0.62 0.39 -2.46; Zn 1.37 2.29 -0.75; O 2.50 0.35 1.65; Zn -1.78 -0.94 2.27; O -1.83 1.09 2.18; O 1.13 -0.78 -2.76; Zn -1.97 -2.15 -1.13; O -0.13 3.12 0.15; O -2.66 -1.58 0.67; O 0.01 -1.46 2.82; Ga 3.17 -0.31 0.09; O -0.18 -2.94 -1.22; O 2.51 -1.96 -0.29; O -2.14 1.76 -1.65; Ga 1.44 -2.27 -1.79; O 2.95 1.17 -1.04; O 0.45 2.22 -2.53; Ga 1.62 -0.63 2.98", "its_own_atoms'_wavenumbers_cm⁻¹": [243, 220, 152], "formation_energy_eV": {"r²SCAN": -1.51, "HSE06": -1.46, "DD-PBE0": -1.93, "HISS": -2.21, "HSE06, relaxed": -1.48}, "of_which_the_images'_correction_in_r²SCAN_eV": 0.13, "to_add_for_a_free_energy_eV": {"against": "1 bar of Cl₂", "100 °C": 0.35}}], "notes": ["Adding this defect and undoing it lowered the cell by 0.71 eV in r²SCAN, so the search began again from the lower cell, in which the chosen O may have moved, and all values are counted from that.", "At charge −1, this is the form into which it settled while its hops were searched, 0.05 eV under the first search's lowest in r²SCAN.", "At charge −1, the film doesn't go back once the defect is undone, but in r²SCAN stays 0.15 eV over where it began."], "note_on_the_runs": "A run of rough relaxations has up to four, with the time of all and the steps of the longest.", "run_times": ["rough r²SCAN relaxations of a search, in our DFT code, 49 runs (156 to 157 atoms): 54 to 1,770 s each on 4 vCPUs (AMD EPYC, AMD EPYC 9755, Intel Xeon).", "relaxations with a learned potential, and not DFT, 3 runs (157 atoms): 3 to 6 s each on one shared H100.", "r²SCAN relaxation and single point, in our DFT code, 5 runs (156 to 157 atoms): 139 to 512 s each on 8 vCPUs (AMD EPYC, AMD EPYC 9755, Intel Xeon).", "single points in HSE06, DD-PBE0, HISS, with the search for lower states, in our DFT code, 3 runs (156 to 157 atoms): 41 to 57 s each on one H100.", "HSE06 relaxation and single point, in our DFT code, 3 runs (156 to 157 atoms): 21 to 28 s each on one H100.", "r²SCAN force constants by finite differences, in our DFT code, 3 runs (156 to 157 atoms): 236 to 534 s each on 8 vCPUs (AMD EPYC, AMD EPYC 9755, Intel Xeon).", "the molecule Cl₂ in each method, with its modes, in our DFT code (2 atoms): 453 s on 8 vCPUs (Intel Xeon).", "rough r²SCAN relaxations of a search, in our DFT code (156 atoms): 9 s on one H200.", "single points in r²SCAN, HSE06, DD-PBE0, HISS, with the search for lower states, in our DFT code (156 atoms): 126 s on one H100.", "single points in HSE06, with the search for lower states, in our DFT code (156 atoms): 43 s on one H100.", "r²SCAN relaxation and single point, in our DFT code (156 atoms): 16 s on one H200."]}